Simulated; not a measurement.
{"formula": "BaSbTeO6", "space_group": "P312", "property": "Mössbauer parameters", "of": {"nucleus": "121Sb"}, "method": {"name": "r²SCAN", "program": "dft", "known_error": "In our tests its isomer shifts missed 16 measured ones by 0.5 mm/s on average, and its quadrupole couplings missed 83 measured ones of various elements, three of them Sb's, by 10% in the median."}, "notes": ["The parameters are for atoms at rest. Velocities are for the γ ray of 37.13 keV. The coupling is eQVzz, for the ground level's tabulated quadrupole moment Q of −543 mb (Stone, IAEA, INDC(NDS)-0833, 2021).", "The hyperfine field rests on the calculated magnetic order, leaves out its orbital and dipolar parts, and isn't given as a value. At Sb in Pd₂MnSb it was 15% too large (Phys. Rev. C 13, OSTI 7362589).", "The isomer shift is against InSb, from the density at the nucleus by a straight line that is fitted to the measured shifts of 16 sites. In our tests that line put InSb itself at +0.47 mm/s, and not at zero. How well it ranks similar crystals hasn't been tested.", "Spin–orbit coupling is left out, which can move the gradients at and beside Sb and Te. In our tests it moved some heavy elements' by next to nothing, and Bi's in Bi₂Se₃ by over half.", "The gradients are those of the magnetic state, whose order, uneven filling of the orbitals or slight distortion can give a site a gradient or an asymmetry that the structure's symmetry forbids.", "The remaining notes are on the crystal's structure and ground state.", "Without a U, r²SCAN can turn an insulating oxide or halide with moments into a metal.", "r²SCAN can give a metal moments that are too large, or that the real one lacks, and can choose the wrong order.", "By the formula's charges, its Sb or Te has a partly filled s shell, so in the real crystal those ions may split into two valences, and have no moments. In our tests the lowest forms of BaBiO₃, SrBiO₃ and BiO₂ had two Bi sites and no moments."], "caution": "The crystal's structure or ground state is in some doubt; see the notes after the results.", "structure": {"cell": {"a": 5.444, "c": 5.76}, "sites": [["Ba", "1a", 0, 0, 0], ["Sb", "1d", "1/3", "2/3", 0.5], ["Te", "1f", "2/3", "1/3", 0.5], ["O", "6l", 0.0079, 0.3901, 0.6963]], "relaxed_in": "r²SCAN", "starting_structure": "a calculated one from the Alexandria database"}, "values": {"sites": {"Sb": {"isomer_shift_mm_per_s": 7.29, "quadrupole_coupling_mm_per_s": -1.34, "Vzz_1e21_V_per_m2": 3.06, "asymmetry": 0, "Vzz_axis": "along c", "contact_hyperfine_field_T": null}}}, "ground_state": {"method": "r²SCAN", "program": "dft", "energy_above_hull_meV_per_atom": 130, "magnetic_order": "ferromagnetic", "kind_of_order_is_decided_in_this_method": false}, "notes_on_the_results": {"notes": ["At Sb the calculation gives a contact hyperfine field of +8.2 T, counted as positive along the crystal's net spin moment.", "By Löwdin's projections, Sb's valence shell holds 1.03 s and 1.76 p electrons, of which the p orbital along the axis of Vzz holds 0.57 electrons, and the two across it 0.59 each on average. These counts move charge from anions to cations, so they compare only between sites with like neighbours, and to about 0.03 electron. In our tests an imbalance of under 0.2 electron followed the gradient poorly. In a few test crystals an s electron was worth about −19 mm/s of shift, and a p electron +1.", "The remaining notes are on the crystal's structure and ground state.", "The magnetic order is undecided, since no order with opposed spins was tried."]}, "run_times": {"this_property": ["r²SCAN single point with electric field gradients, 2 runs (9 atoms, spin-polarised): 43 s (1,584 k-points) and 76 s (3,150 k-points) on 16 vCPUs (AMD EPYC).", "r²SCAN single point (9 atoms, 9×9×9 k-mesh, spin-polarised): 27 s on 16 vCPUs (AMD EPYC).", "Together these used 39 vCPU-minutes."]}}